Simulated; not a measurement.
{"material": "amorphous Y₀.₆Hf₀.₄O₁.₇ on Ge", "family": "amorphous insulators on silicon, germanium and other cubic channels", "design": {"channel": "Ge", "host": "Y", "guest": "Hf", "share": 0.4, "nitrogen": 0}, "what": "one periodic stack of amorphous Y₀.₆Hf₀.₄O₁.₇ and Ge(001), with two interfaces", "formula": "Hf17Y26Ge88O89", "method": "A stack is periodic, with two abrupt interfaces on Ge(001), and has no native oxide, interlayer, hydrogen or fixed charge. The insulator has just enough extra anions to take the electrons of the faces' cut bonds. The insulator was melted and quenched between the faces by the learned potential PET-MAD, with every mass set to 25 u, under restraints that keep the channel whole, its back bonds free of anions, the anions apart and the film unpolarised. Then r²SCAN relaxed it for up to about eight steps at one k-point, with the channel's inner planes held, and lined up the two sides by the potentials at their atoms. The insulator's edges are medians over 6 cells of the glass alone, which PET-MAD quenched and r²SCAN relaxed. They are from PBE0 with 1/ε∞ of exact exchange, in one snapshot of PET-MAD's zero-point and 300 K vibrations. The channel's edges are HSE06's at r²SCAN's lattice, with the valence edge raised as spin–orbit coupling raises r²SCAN's. The code is our DFT code, but for the channel's lattice and spin–orbit shift and the glass's ε∞, which are VASP's.", "check_against_measurements": {"summary": "This method failed its check, against internal photoemission from one group on 12 channels and photoemission from seven groups on silicon. Between channels, a change in the insulator's conduction edge over the channel's valence edge was 0.68 eV off (root mean square), where 0.5 was allowed and predicting no change gives 0.70. A change of insulator was 0.69 eV off for electrons, against 0.64, and 0.87 for holes, against 0.92. Without silica, both were about twice as far off as predicting no change. Against internal photoemission, the conduction edges of insulators other than silica lay 0.5 eV too low on silicon, on average, and 0.5 eV too high on germanium. Barriers for holes were 0.7 eV too high on average, and Al₂O₃'s and HfO₂'s on silicon 0.9 to 2.3 eV too high. Nine of the alloy channels weren't compared, SiGe among them. The channel's gap, which the barrier for electrons subtracts, is unchecked, as are the density, the permittivity and the bonds.", "properties": {}}, "caveats": ["The potential feels no long-range field, and it sets where the ions near the interface end up, and so the interface's dipole. Melting eight pairs again in r²SCAN moved their mean barriers by up to 0.7 eV, and the standard errors leave that out.", "A stack has a gap if r²SCAN gives it over 0.3 eV at its one k-point. The others are averaged in, and the mean is unsound if they are the majority.", "By our own rule, a cell is partly crystallised if its cations' strongest Bragg peak is over half a perfect crystal's. Glassy ones have 0.15 to 0.4 of it, and some lie between.", "The hybrid's gaps of these glasses can miss those of real films by about 2 eV either way. Silica's is 9.9 eV against a measured 8.9 (Afanas'ev and Stesmans, 2000)."], "this_stack": {"electron_barrier_ev": 2.615, "hole_barrier_ev": 2.763, "r2scan_gap_at_one_k_point_ev": 0.901}, "mean_of_all_stacks": {"electron_barrier_ev": 2.687, "hole_barrier_ev": 2.691, "percent_with_a_gap": 90.0}, "partly_crystallised": false, "strongest_bragg_peak_of_the_cations": 0.252, "mean_atom_of_the_channel_faces": {"bonds_to_insulator_anions": 2.062, "bonds_to_insulator_cations": 0.0, "bonds_along_the_face": 0.0, "share_with_under_four_bonds": 0.0}, "largest_force_left_ev_angstrom": 0.067, "quench_ps": 13.8, "structure_from_learned_potential": {"lattice_angstrom": [[11.361, 0.0, 0.0], [0.0, 11.361, 0.0], [0.0, 0.0, 30.911]], "sites_fractional": [["Ge", 0.0187, 0.014, 0.4638], ["Ge", 0.2264, 0.2262, 0.4559], ["Ge", 0.997, 0.4667, 0.4596], ["Ge", 0.264, 0.7556, 0.4573], ["Ge", 0.484, 0.9696, 0.4641], ["Ge", 0.7821, 0.269, 0.4536], ["Ge", 0.5203, 0.5147, 0.4648], ["Ge", 0.7476, 0.7196, 0.4667], ["Ge", 0.1265, 0.367, 0.4095], ["Ge", 0.3779, 0.114, 0.416], ["Ge", 0.1238, 0.8749, 0.4157], ["Ge", 0.3799, 0.6167, 0.414], ["Ge", 0.6268, 0.3753, 0.4156], ["Ge", 0.8852, 0.1192, 0.4129], ["Ge", 0.6381, 0.87, 0.4199], ["Ge", 0.8815, 0.6161, 0.4168], ["Ge", 0.999, 0.2463, 0.3655], ["Ge", 0.2488, 0.9979, 0.3683], ["Ge", 0.9991, 0.7482, 0.3701], ["Ge", 0.252, 0.4989, 0.3677], ["Ge", 0.4989, 0.2481, 0.3704], ["Ge", 0.7507, 0.9984, 0.37], ["Ge", 0.5049, 0.751, 0.3702], ["Ge", 0.7503, 0.5007, 0.3686], ["Ge", 0.125, 0.125, 0.3216], ["Ge", 0.375, 0.375, 0.3216], ["Ge", 0.125, 0.625, 0.3216], ["Ge", 0.375, 0.875, 0.3216], ["Ge", 0.625, 0.125, 0.3216], ["Ge", 0.875, 0.375, 0.3216], ["Ge", 0.625, 0.625, 0.3216], ["Ge", 0.875, 0.875, 0.3216], ["Ge", 0.0, 0.0, 0.2756], ["Ge", 0.25, 0.25, 0.2756], ["Ge", 0.0, 0.5, 0.2756], ["Ge", 0.25, 0.75, 0.2756], ["Ge", 0.5, 0.0, 0.2756], ["Ge", 0.75, 0.25, 0.2756], ["Ge", 0.5, 0.5, 0.2756], ["Ge", 0.75, 0.75, 0.2756], ["Ge", 0.125, 0.375, 0.2297], ["Ge", 0.375, 0.125, 0.2297], ["Ge", 0.125, 0.875, 0.2297], ["Ge", 0.375, 0.625, 0.2297], ["Ge", 0.625, 0.375, 0.2297], ["Ge", 0.875, 0.125, 0.2297], ["Ge", 0.625, 0.875, 0.2297], ["Ge", 0.875, 0.625, 0.2297], ["Ge", 0.0, 0.25, 0.1838], ["Ge", 0.25, 0.0, 0.1838], ["Ge", 0.0, 0.75, 0.1838], ["Ge", 0.25, 0.5, 0.1838], ["Ge", 0.5, 0.25, 0.1838], ["Ge", 0.75, 0.0, 0.1838], ["Ge", 0.5, 0.75, 0.1838], ["Ge", 0.75, 0.5, 0.1838], ["Ge", 0.125, 0.125, 0.1378], ["Ge", 0.375, 0.375, 0.1378], ["Ge", 0.125, 0.625, 0.1378], ["Ge", 0.375, 0.875, 0.1378], ["Ge", 0.625, 0.125, 0.1378], ["Ge", 0.875, 0.375, 0.1378], ["Ge", 0.625, 0.625, 0.1378], ["Ge", 0.875, 0.875, 0.1378], ["Ge", 0.0003, 0.0044, 0.0897], ["Ge", 0.243, 0.2556, 0.0941], ["Ge", 0.9999, 0.5002, 0.0894], ["Ge", 0.2514, 0.7501, 0.0883], ["Ge", 0.503, 0.9978, 0.0919], ["Ge", 0.7539, 0.2531, 0.088], ["Ge", 0.4982, 0.5061, 0.091], ["Ge", 0.7418, 0.7589, 0.0933], ["Ge", 0.1299, 0.3729, 0.0426], ["Ge", 0.3721, 0.1317, 0.0534], ["Ge", 0.1269, 0.8807, 0.0431], ["Ge", 0.3839, 0.6312, 0.0401], ["Ge", 0.6285, 0.3901, 0.045], ["Ge", 0.8854, 0.1329, 0.039], ["Ge", 0.6119, 0.8661, 0.0429], ["Ge", 0.8696, 0.6374, 0.05], ["Ge", 0.0447, 0.2299, 0.9875], ["Ge", 0.2534, 0.0204, 0.0025], ["Ge", 0.9701, 0.778, 0.0022], ["Ge", 0.2755, 0.4792, 0.9975], ["Ge", 0.4798, 0.271, 0.0091], ["Ge", 0.7602, 0.985, 0.0028], ["Ge", 0.5095, 0.7239, 0.9789], ["Ge", 0.7373, 0.5373, 0.0002], ["Y", 0.5312, 0.0603, 0.6813], ["Y", 0.2478, 0.6309, 0.6369], ["Hf", 0.5857, 0.1092, 0.8227], ["O", 0.0653, 0.6338, 0.8765], ["O", 0.3682, 0.5533, 0.6903], ["O", 0.3209, 0.3256, 0.5926], ["O", 0.1322, 0.1162, 0.4785], ["O", 0.8601, 0.416, 0.7766], ["O", 0.1379, 0.7794, 0.5944], ["O", 0.4942, 0.9863, 0.7854], ["O", 0.3601, 0.4134, 0.8635], ["O", 0.6175, 0.6346, 0.4808], ["O", 0.9473, 0.1667, 0.7404], ["Hf", 0.5192, 0.0213, 0.9349], ["Hf", 0.9806, 0.2221, 0.636], ["Hf", 0.5534, 0.8136, 0.7631], ["Y", 0.2171, 0.038, 0.8972], ["O", 0.3954, 0.8384, 0.4748], ["O", 0.8921, 0.5977, 0.5872], ["O", 0.1917, 0.5232, 0.9521], ["Y", 0.4704, 0.5419, 0.8276], ["O", 0.1184, 0.6629, 0.779], ["Y", 0.4301, 0.7039, 0.5378], ["O", 0.9965, 0.9899, 0.9023], ["Y", 0.8065, 0.0355, 0.8887], ["O", 0.9551, 0.8589, 0.7136], ["O", 0.4215, 0.6091, 0.6007], ["O", 0.3856, 0.8735, 0.5673], ["Y", 0.0576, 0.0289, 0.7119], ["O", 0.606, 0.2492, 0.8674], ["O", 0.5329, 0.1895, 0.9648], ["O", 0.4531, 0.2582, 0.6825], ["O", 0.8792, 0.6742, 0.7776], ["O", 0.3442, 0.7989, 0.647], ["Hf", 0.2683, 0.3165, 0.8189], ["Y", 0.7773, 0.2474, 0.7274], ["Y", 0.8017, 0.4844, 0.6404], ["O", 0.0738, 0.3, 0.5903], ["O", 0.876, 0.6076, 0.6929], ["O", 0.4462, 0.0659, 0.6157], ["O", 0.9198, 0.441, 0.8714], ["Y", 0.4926, 0.4124, 0.7213], ["O", 0.7061, 0.0382, 0.9529], ["O", 0.1983, 0.9719, 0.6643], ["O", 0.7543, 0.9977, 0.8206], ["O", 0.268, 0.9921, 0.8316], ["Y", 0.9925, 0.55, 0.8173], ["O", 0.1118, 0.5043, 0.7197], ["O", 0.2106, 0.2126, 0.7676], ["O", 0.3551, 0.0558, 0.7129], ["O", 0.0951, 0.3809, 0.8147], ["Hf", 0.7618, 0.7162, 0.5798], ["Y", 0.0556, 0.3237, 0.7394], ["O", 0.6368, 0.7509, 0.8196], ["O", 0.9456, 0.0473, 0.6474], ["O", 0.3968, 0.1181, 0.9012], ["O", 0.7186, 0.858, 0.7473], ["O", 0.1932, 0.9402, 0.7545], ["O", 0.6876, 0.3844, 0.5932], ["O", 0.8674, 0.8833, 0.9821], ["O", 0.0044, 0.717, 0.951], ["O", 0.7269, 0.2053, 0.4999], ["Y", 0.7402, 0.5585, 0.7454], ["O", 0.6955, 0.0492, 0.5733], ["O", 0.1776, 0.2173, 0.8656], ["O", 0.6257, 0.5289, 0.87], ["O", 0.8666, 0.1984, 0.5855], ["O", 0.2221, 0.0795, 0.5864], ["O", 0.1654, 0.5382, 0.5847], ["Y", 0.0508, 0.6579, 0.5492], ["Y", 0.7936, 0.9206, 0.6777], ["O", 0.8339, 0.4838, 0.9622], ["O", 0.8681, 0.2036, 0.8607], ["O", 0.4613, 0.5029, 0.5182], ["Y", 0.4967, 0.4259, 0.5846], ["O", 0.8816, 0.3724, 0.4769], ["Y", 0.2618, 0.6633, 0.9045], ["O", 0.5982, 0.4581, 0.7835], ["O", 0.6783, 0.4227, 0.6976], ["O", 0.8274, 0.7293, 0.5158], ["O", 0.675, 0.2182, 0.7855], ["O", 0.3484, 0.751, 0.758], ["O", 0.6131, 0.8918, 0.6397], ["O", 0.3371, 0.4548, 0.775], ["O", 0.6511, 0.6444, 0.9701], ["O", 0.1828, 0.8377, 0.8906], ["O", 0.7141, 0.0914, 0.6922], ["Hf", 0.3227, 0.0724, 0.7782], ["O", 0.0733, 0.4869, 0.5091], ["Hf", 0.0014, 0.8183, 0.8903], ["Y", 0.2067, 0.8145, 0.8138], ["O", 0.1733, 0.7214, 0.6978], ["Hf", 0.5528, 0.945, 0.581], ["Hf", 0.7007, 0.2274, 0.5615], ["O", 0.9019, 0.3352, 0.6733], ["Y", 0.7276, 0.3681, 0.8341], ["O", 0.1207, 0.2146, 0.6793], ["Hf", 0.1802, 0.3848, 0.5562], ["Y", 0.3689, 0.1547, 0.5488], ["Y", 0.292, 0.1784, 0.6513], ["Hf", 0.0018, 0.6924, 0.724], ["O", 0.1579, 0.1219, 0.9711], ["O", 0.2283, 0.701, 0.5088], ["O", 0.4311, 0.6509, 0.9366], ["O", 0.6034, 0.7869, 0.5557], ["Y", 0.4577, 0.2945, 0.9062], ["O", 0.8141, 0.806, 0.8785], ["O", 0.0256, 0.3061, 0.9367], ["O", 0.5766, 0.6614, 0.7278], ["O", 0.6717, 0.629, 0.6259], ["O", 0.4985, 0.0291, 0.5163], ["O", 0.5272, 0.254, 0.5559], ["Y", 0.9973, 0.521, 0.9322], ["Hf", 0.2462, 0.9116, 0.6048], ["Y", 0.6483, 0.7072, 0.8935], ["O", 0.4855, 0.8744, 0.7063], ["O", 0.553, 0.8411, 0.9416], ["Hf", 0.0111, 0.2875, 0.87], ["O", 0.8378, 0.8478, 0.6087], ["O", 0.3822, 0.3686, 0.9765], ["Y", 0.889, 0.0077, 0.5753], ["O", 0.3419, 0.9647, 0.9602], ["O", 0.965, 0.9666, 0.513], ["O", 0.9903, 0.8416, 0.8254], ["O", 0.2691, 0.2881, 0.5066], ["O", 0.4137, 0.2018, 0.8108], ["Hf", 0.3026, 0.8708, 0.7066], ["Y", 0.5232, 0.7123, 0.66], ["Hf", 0.2562, 0.5904, 0.7419], ["O", 0.6004, 0.0105, 0.8792], ["O", 0.3362, 0.6775, 0.8419], ["Hf", 0.8094, 0.8361, 0.8077]]}, "structure_after_r2scan": {"lattice_angstrom": [[11.361, 0.0, 0.0], [0.0, 11.361, 0.0], [0.0, 0.0, 30.911]], "sites_fractional": [["Ge", 0.0161, 0.0143, 0.4627], ["Ge", 0.2241, 0.2248, 0.4548], ["Ge", 0.9929, 0.465, 0.4579], ["Ge", 0.2603, 0.7549, 0.4557], ["Ge", 0.4791, 0.9674, 0.4631], ["Ge", 0.7771, 0.2693, 0.4524], ["Ge", 0.5199, 0.5181, 0.4629], ["Ge", 0.7487, 0.7194, 0.465], ["Ge", 0.1256, 0.3667, 0.409], ["Ge", 0.3769, 0.1144, 0.4159], ["Ge", 0.1213, 0.8754, 0.4151], ["Ge", 0.378, 0.6184, 0.4132], ["Ge", 0.6246, 0.3758, 0.4148], ["Ge", 0.8824, 0.1204, 0.4128], ["Ge", 0.6371, 0.871, 0.4205], ["Ge", 0.8821, 0.6171, 0.4159], ["Ge", 0.9982, 0.2457, 0.365], ["Ge", 0.2482, 0.9982, 0.3679], ["Ge", 0.9991, 0.7483, 0.3687], ["Ge", 0.2518, 0.4985, 0.3669], ["Ge", 0.4981, 0.2476, 0.3694], ["Ge", 0.7496, 0.9978, 0.3692], ["Ge", 0.5051, 0.7516, 0.3698], ["Ge", 0.7503, 0.5005, 0.368], ["Ge", 0.125, 0.125, 0.3216], ["Ge", 0.375, 0.375, 0.3216], ["Ge", 0.125, 0.625, 0.3216], ["Ge", 0.375, 0.875, 0.3216], ["Ge", 0.625, 0.125, 0.3216], ["Ge", 0.875, 0.375, 0.3216], ["Ge", 0.625, 0.625, 0.3216], ["Ge", 0.875, 0.875, 0.3216], ["Ge", 0.0, 0.0, 0.2756], ["Ge", 0.25, 0.25, 0.2756], ["Ge", 0.0, 0.5, 0.2756], ["Ge", 0.25, 0.75, 0.2756], ["Ge", 0.5, 0.0, 0.2756], ["Ge", 0.75, 0.25, 0.2756], ["Ge", 0.5, 0.5, 0.2756], ["Ge", 0.75, 0.75, 0.2756], ["Ge", 0.125, 0.375, 0.2297], ["Ge", 0.375, 0.125, 0.2297], ["Ge", 0.125, 0.875, 0.2297], ["Ge", 0.375, 0.625, 0.2297], ["Ge", 0.625, 0.375, 0.2297], ["Ge", 0.875, 0.125, 0.2297], ["Ge", 0.625, 0.875, 0.2297], ["Ge", 0.875, 0.625, 0.2297], ["Ge", 0.0, 0.25, 0.1838], ["Ge", 0.25, 0.0, 0.1838], ["Ge", 0.0, 0.75, 0.1838], ["Ge", 0.25, 0.5, 0.1838], ["Ge", 0.5, 0.25, 0.1838], ["Ge", 0.75, 0.0, 0.1838], ["Ge", 0.5, 0.75, 0.1838], ["Ge", 0.75, 0.5, 0.1838], ["Ge", 0.125, 0.125, 0.1378], ["Ge", 0.375, 0.375, 0.1378], ["Ge", 0.125, 0.625, 0.1378], ["Ge", 0.375, 0.875, 0.1378], ["Ge", 0.625, 0.125, 0.1378], ["Ge", 0.875, 0.375, 0.1378], ["Ge", 0.625, 0.625, 0.1378], ["Ge", 0.875, 0.875, 0.1378], ["Ge", 0.9985, 0.0049, 0.0899], ["Ge", 0.2427, 0.2548, 0.0942], ["Ge", 0.9991, 0.4998, 0.0899], ["Ge", 0.2502, 0.7495, 0.0889], ["Ge", 0.5022, 0.9975, 0.0921], ["Ge", 0.7533, 0.2529, 0.0884], ["Ge", 0.4973, 0.5053, 0.0912], ["Ge", 0.7408, 0.7591, 0.0934], ["Ge", 0.1266, 0.3707, 0.0426], ["Ge", 0.3692, 0.1287, 0.0529], ["Ge", 0.123, 0.878, 0.0434], ["Ge", 0.3792, 0.6281, 0.0402], ["Ge", 0.6259, 0.3872, 0.0447], ["Ge", 0.8805, 0.1302, 0.0386], ["Ge", 0.6077, 0.8641, 0.0425], ["Ge", 0.8667, 0.6343, 0.0501], ["Ge", 0.0407, 0.2277, 0.9885], ["Ge", 0.2476, 0.018, 0.0028], ["Ge", 0.9651, 0.7756, 0.0025], ["Ge", 0.2711, 0.4754, 0.9976], ["Ge", 0.4764, 0.268, 0.009], ["Ge", 0.7552, 0.9821, 0.0035], ["Ge", 0.5041, 0.7196, 0.9795], ["Ge", 0.7337, 0.5353, 0.0003], ["Y", 0.5218, 0.0563, 0.6806], ["Y", 0.2389, 0.6269, 0.6358], ["Hf", 0.5767, 0.1041, 0.8223], ["O", 0.0563, 0.6304, 0.8764], ["O", 0.3574, 0.5494, 0.6896], ["O", 0.3118, 0.3229, 0.5914], ["O", 0.1325, 0.113, 0.4772], ["O", 0.8492, 0.4134, 0.7769], ["O", 0.1294, 0.7759, 0.5926], ["O", 0.4855, 0.9825, 0.7842], ["O", 0.3525, 0.4077, 0.8628], ["O", 0.6211, 0.6327, 0.4788], ["O", 0.9367, 0.1632, 0.7397], ["Hf", 0.5125, 0.0171, 0.9351], ["Hf", 0.9711, 0.2192, 0.636], ["Hf", 0.5437, 0.8096, 0.762], ["Y", 0.2099, 0.0342, 0.8967], ["O", 0.3916, 0.8362, 0.4736], ["O", 0.8835, 0.5954, 0.5863], ["O", 0.1866, 0.5193, 0.9522], ["Y", 0.4603, 0.5374, 0.8271], ["O", 0.1092, 0.6595, 0.7788], ["Y", 0.4201, 0.7025, 0.5369], ["O", 0.9854, 0.985, 0.9027], ["Y", 0.7973, 0.0317, 0.8886], ["O", 0.9462, 0.8564, 0.7134], ["O", 0.412, 0.6063, 0.5995], ["O", 0.3768, 0.8711, 0.5668], ["Y", 0.049, 0.026, 0.7115], ["O", 0.5977, 0.2431, 0.867], ["O", 0.5277, 0.1865, 0.9644], ["O", 0.4444, 0.254, 0.6825], ["O", 0.8691, 0.6706, 0.7775], ["O", 0.3343, 0.7951, 0.6461], ["Hf", 0.2589, 0.3117, 0.8187], ["Y", 0.7673, 0.2441, 0.7266], ["Y", 0.7922, 0.4824, 0.64], ["O", 0.0648, 0.297, 0.5904], ["O", 0.8662, 0.6062, 0.6924], ["O", 0.4387, 0.0641, 0.6148], ["O", 0.9129, 0.4366, 0.8717], ["Y", 0.4837, 0.4097, 0.7206], ["O", 0.6993, 0.0326, 0.9533], ["O", 0.1879, 0.9666, 0.6636], ["O", 0.745, 0.994, 0.8205], ["O", 0.2606, 0.9879, 0.8313], ["Y", 0.9835, 0.5451, 0.8169], ["O", 0.1003, 0.5001, 0.7204], ["O", 0.2012, 0.2074, 0.7674], ["O", 0.3449, 0.0517, 0.712], ["O", 0.0855, 0.3758, 0.8145], ["Hf", 0.754, 0.714, 0.5786], ["Y", 0.0475, 0.3187, 0.7394], ["O", 0.6263, 0.7481, 0.8189], ["O", 0.9363, 0.0438, 0.6468], ["O", 0.3891, 0.114, 0.9016], ["O", 0.7092, 0.8538, 0.7465], ["O", 0.1843, 0.9355, 0.7542], ["O", 0.6768, 0.3819, 0.5931], ["O", 0.8602, 0.8782, 0.983], ["O", 0.9987, 0.7139, 0.9512], ["O", 0.723, 0.209, 0.4998], ["Y", 0.7301, 0.5551, 0.7451], ["O", 0.6868, 0.0469, 0.572], ["O", 0.1688, 0.2133, 0.8658], ["O", 0.6168, 0.5267, 0.8693], ["O", 0.8566, 0.1959, 0.5858], ["O", 0.2152, 0.0762, 0.5858], ["O", 0.1563, 0.5357, 0.5834], ["Y", 0.0409, 0.6551, 0.5476], ["Y", 0.786, 0.9182, 0.6765], ["O", 0.8271, 0.4803, 0.9616], ["O", 0.8596, 0.1996, 0.8607], ["O", 0.4614, 0.5047, 0.5163], ["Y", 0.4877, 0.4236, 0.5826], ["O", 0.8749, 0.3749, 0.4749], ["Y", 0.2539, 0.6626, 0.9053], ["O", 0.5883, 0.454, 0.7829], ["O", 0.6694, 0.4198, 0.6971], ["O", 0.8255, 0.7289, 0.515], ["O", 0.6645, 0.2142, 0.7848], ["O", 0.3387, 0.746, 0.7578], ["O", 0.6035, 0.8895, 0.639], ["O", 0.3267, 0.4516, 0.7748], ["O", 0.6443, 0.6394, 0.9704], ["O", 0.1728, 0.8349, 0.8899], ["O", 0.7048, 0.0879, 0.6916], ["Hf", 0.3139, 0.0682, 0.7774], ["O", 0.0657, 0.4845, 0.5082], ["Hf", 0.9917, 0.8141, 0.8897], ["Y", 0.1981, 0.8102, 0.8137], ["O", 0.1635, 0.7164, 0.697], ["Hf", 0.5445, 0.9426, 0.5801], ["Hf", 0.6918, 0.2259, 0.5609], ["O", 0.8924, 0.3325, 0.6731], ["Y", 0.717, 0.3643, 0.8334], ["O", 0.1118, 0.2098, 0.6791], ["Hf", 0.1703, 0.3817, 0.5556], ["Y", 0.36, 0.152, 0.5475], ["Y", 0.2839, 0.1756, 0.6504], ["Hf", 0.9915, 0.6897, 0.724], ["O", 0.1505, 0.1186, 0.972], ["O", 0.221, 0.7009, 0.507], ["O", 0.4235, 0.6483, 0.9374], ["O", 0.5949, 0.7844, 0.5544], ["Y", 0.4498, 0.2902, 0.9059], ["O", 0.8045, 0.8006, 0.8778], ["O", 0.017, 0.3011, 0.9375], ["O", 0.5671, 0.6573, 0.7266], ["O", 0.6639, 0.6281, 0.6248], ["O", 0.4904, 0.0256, 0.5156], ["O", 0.5182, 0.2513, 0.5544], ["Y", 0.9912, 0.5171, 0.9322], ["Hf", 0.2366, 0.9077, 0.6041], ["Y", 0.6359, 0.7062, 0.8925], ["O", 0.4749, 0.8696, 0.7055], ["O", 0.546, 0.8378, 0.9426], ["Hf", 0.0021, 0.2832, 0.8703], ["O", 0.8288, 0.846, 0.6073], ["O", 0.378, 0.3661, 0.9769], ["Y", 0.8802, 0.0064, 0.574], ["O", 0.3337, 0.9608, 0.9603], ["O", 0.9612, 0.9683, 0.5121], ["O", 0.9805, 0.8393, 0.825], ["O", 0.2612, 0.2876, 0.506], ["O", 0.4041, 0.197, 0.8106], ["Hf", 0.2921, 0.866, 0.706], ["Y", 0.5142, 0.7095, 0.659], ["Hf", 0.2459, 0.586, 0.7411], ["O", 0.5908, 0.0043, 0.8792], ["O", 0.3285, 0.6743, 0.843], ["Hf", 0.7992, 0.8321, 0.8071]]}, "definitions": "The barrier for holes is the channel's valence edge less the insulator's, and that for electrons is the insulator's conduction edge less the channel's. By our own rule, the glass's valence edge passes over one filled level for every 20 anions, which in oxides usually puts it 0.2 to 0.7 eV under the highest, and with nitrogen can put it further. Its conduction edge passes over up to as many empty levels that are spread over fewer than ten atoms.", "run_times": ["r²SCAN and HSE06 on the channel's crystal in our DFT code (8 atoms): 44 s on 16 vCPUs (Intel Xeon).", "melt, quench and vibrations of the glass with PET-MAD, 6 runs (100 atoms): 817 to 2,435 s each on 4 vCPUs (AMD EPYC, Intel Xeon).", "r²SCAN relaxation of the glass in our DFT code, 6 runs (100 atoms): 162 to 617 s each on 16 vCPUs (AMD EPYC, Intel Xeon).", "levels of the glass in our DFT code, once with HSE06 and twice with dielectric-dependent PBE0, 6 runs (100 atoms): 438 to 1,400 s each on 16 vCPUs (AMD EPYC, Intel Xeon).", "melt and quench of the insulator on the channel with PET-MAD, 10 runs (220 atoms): 492 to 1,293 s each on 16 vCPUs (AMD EPYC, Intel Xeon).", "r²SCAN relaxation of the stack in our DFT code, 10 runs (220 atoms): 246 to 796 s each on 16 vCPUs (AMD EPYC, Intel Xeon)."]}